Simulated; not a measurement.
{"formula": "Mg2ScPaS6", "space_group": "R3", "property": "orbital make-up of the electronic states", "method": {"name": "r²SCAN, with Löwdin's projections of the states", "program": "our DFT code", "known_error": "In our tests on 61 crystals, our DFT code and VASP agreed within 0.05 eV on a centre and 1 point on a share nine times in ten, but another choice of orbitals often changes a share by 10 to 60% of itself, and typically moves a centre by 0.1 eV, or by 0.3 for an early metal's d and 0.7 for a metal's p."}, "notes": ["Our DFT code projects the states on free atoms' orbitals, made orthogonal by Löwdin's method, and our own script averages over energy, so counts and shares are approximate.", "A shell's centre is the mean energy of the middle 80% of its filled states, over all its element's atoms, and its marks are the means around their 10% and 90% points. Its count includes its share of the bonds, so a formally empty shell has one too.", "In reality the 5f states of Pa are much changed by spin–orbit coupling and by correlation, which are left out, so their figures are only a rough guide.", "The shares of the highest filled and the lowest empty state are means over any states that are degenerate with them. Those within 0.3 eV can differ, since a flatter band nearby can outweigh that state.", "The rest of the states lies in shells that aren't named, such as most elements' outer s, or in no orbital, as between the atoms. Most metals' empty p shells aren't projected on, so their neighbours' counts and shares take in part of that weight.", "The d shells of Sc and Pa are wide enough to take in part of the neighbours' states, so their weight in the filled states can be too high.", "The remaining notes are on the crystal's structure and ground state.", "Few compounds of Pa have been made, so a missing competing phase is likelier than usual.", "The gap in r²SCAN is typically 20 to 30% too narrow, by our tests.", "With spin–orbit coupling a gap in r²SCAN is usually too narrow, so it needn't be nearer the real one than the gap without."], "structure": {"cell": {"a": 6.53, "c": 17.88}, "sites": [["Mg", "3a", 0, 0, 0], ["Mg", "3a", 0, 0, 0.4984], ["Sc", "3a", 0, 0, 0.1926], ["Pa", "3a", 0, 0, 0.6915], ["S", "9b", 0.0016, 0.6937, 0.0997], ["S", "9b", 0.0214, 0.3523, 0.2641]], "relaxed_in": "r²SCAN", "starting_structure": "a calculated one from the Alexandria database"}, "values": {"filled_shells": {"Sc 3d": {"electrons_per_atom": 1.5, "centre_eV": null, "lower_mark_eV": null, "upper_mark_eV": -0.7}, "Pa 6d": {"electrons_per_atom": 2.7, "centre_eV": null, "lower_mark_eV": null, "upper_mark_eV": -1.1}, "Pa 5f": {"electrons_per_atom": 1.7, "centre_eV": -1.04, "lower_mark_eV": -3.4, "upper_mark_eV": -0.3}, "S 3p": {"electrons_per_atom": 4.8, "centre_eV": -1.64, "lower_mark_eV": -3.3, "upper_mark_eV": -0.3}}, "shares_within_0.3_eV_of_the_valence_band_top_percent": {"S 3p": 88, "Pa 5f": 6, "Pa 6d": 2, "Sc 3d": 1, "the rest": 3}, "shares_within_0.3_eV_of_the_conduction_band_bottom_percent": {"Pa 5f": 89, "Sc 3d": 6, "S 3p": 3, "Pa 6d": 1, "the rest": 2}, "shares_of_the_highest_filled_state_percent": {"S 3p": 89, "Pa 5f": 6, "Pa 6d": 2, "Sc 3d": 1, "the rest": 2}, "shares_of_the_lowest_empty_state_percent": {"Pa 5f": 95, "Sc 3d": 3, "S 3p": 1, "the rest": 1}}, "ground_state": {"method": "r²SCAN", "program": "our DFT code", "energy_above_hull_meV_per_atom": 49, "magnetic_order": "none"}, "notes_on_the_results": {"notes": ["Part of Sc 3d lies far down, among the s bands, which pull its lower mark down to −8.7 eV, and can pull its centre too, which comes out at −2.39 eV, so neither is given as a value.", "Part of Pa 6d lies far down, among the s bands, which pull its lower mark down to −11.6 eV, and can pull its centre too, which comes out at −4.28 eV, so neither is given as a value.", "Energies are from the valence-band top, and states are counted down to −12 eV, or −17 for Sc 3d, Pa 6d and S 3p. A shell may have gaps between its marks, so its centre is a mean and needn't be a level. Weight in a distant band can pull a mark far out, and the centre too."]}, "run_times": {"this_property": ["Our DFT code, r²SCAN single point with density of states (10 atoms, 5×5×5 k-mesh, 11×11×11 k-mesh for the density of states): 48 s on 16 vCPUs (Intel Xeon)."]}}